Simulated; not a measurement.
{"formula": "SrBiAlS4", "space_group": "P2_1/m", "property": "orbital make-up of the electronic states", "method": {"name": "r²SCAN+rVV10, with Löwdin's projections of the states", "program": "our DFT code", "known_error": "In our tests on 61 crystals, our DFT code and VASP agreed within 0.05 eV on a centre and 1 point on a share nine times in ten, but another choice of orbitals often changes a share by 10 to 60% of itself, and typically moves a centre by 0.1 eV, or by 0.3 for an early metal's d and 0.7 for a metal's p."}, "notes": ["Our DFT code projects the states on free atoms' orbitals, made orthogonal by Löwdin's method, and our own script averages over energy, so counts and shares are approximate.", "A shell's centre is the mean energy of the middle 80% of its filled states, over all its element's atoms, and its marks are the means around their 10% and 90% points. Its count includes its share of the bonds, so a formally empty shell has one too.", "Energies are from the valence-band top, and states are counted down to −17 eV. A shell may have gaps between its marks, so its centre is a mean and needn't be a level. Weight in a distant band can pull a mark far out, and the centre too.", "The shares of the highest filled and the lowest empty state are means over any states that are degenerate with them. Those within 0.3 eV can differ, since a flatter band nearby can outweigh that state.", "The rest of the states lies in shells that aren't named, such as most elements' outer s, or in no orbital, as between the atoms. Most metals' empty p shells aren't projected on, so their neighbours' counts and shares take in part of that weight.", "The empty d shell of Sr is projected on for the shares, and not for the counts.", "The d shell of Sr is wide enough to take in part of the neighbours' states, so its weight in the filled states can be too high.", "These states are calculated without spin–orbit coupling, which would split Bi 6p.", "The remaining notes are on the crystal's structure and ground state.", "Without spin–orbit coupling, the gap in r²SCAN+rVV10 of a compound of Pb, Bi or Po can be far wider than the real one, as it is in PbTe and Bi₂Te₃.", "With spin–orbit coupling a gap in r²SCAN+rVV10 is usually too narrow, so it needn't be nearer the real one than the gap without."], "structure": {"cell": {"a": 6.597, "b": 6.722, "c": 8.035, "beta": 107.67}, "sites": [["Sr", "2e", 0.2431, 0.25, 0.4406], ["Bi", "2e", 0.2717, 0.25, 0.9574], ["Al", "2e", 0.7336, 0.25, 0.8114], ["S", "2e", 0.9396, 0.25, 0.0887], ["S", "2e", 0.9374, 0.25, 0.6372], ["S", "4f", 0.495, 0.0043, 0.2421]], "relaxed_in": "r²SCAN+rVV10", "starting_structure": "a calculated one from the Alexandria database"}, "values": {"filled_shells": {"Bi 6s": {"electrons_per_atom": 2.0, "centre_eV": -9.72, "lower_mark_eV": -13.2, "upper_mark_eV": -3.1}, "Bi 6p": {"electrons_per_atom": 2.1, "centre_eV": null, "lower_mark_eV": null, "upper_mark_eV": -1.7}, "Al 3p": {"electrons_per_atom": 1.7, "centre_eV": null, "lower_mark_eV": null, "upper_mark_eV": -1.9}, "S 3p": {"electrons_per_atom": 4.9, "centre_eV": -1.97, "lower_mark_eV": -4.2, "upper_mark_eV": -0.6}}, "shares_within_0.3_eV_of_the_valence_band_top_percent": {"S 3p": 91, "Bi 6s": 4, "Sr 4d": 2, "Bi 6p": 1, "the rest": 2}, "shares_within_0.3_eV_of_the_conduction_band_bottom_percent": {"Bi 6p": 64, "S 3p": 21, "Sr 4d": 5, "Al 3p": 1, "the rest": 10}, "shares_of_the_highest_filled_state_percent": {"S 3p": 98, "Bi 6p": 1, "the rest": 1}, "shares_of_the_lowest_empty_state_percent": {"Bi 6p": 65, "S 3p": 16, "Sr 4d": 5, "the rest": 14}}, "ground_state": {"method": "r²SCAN+rVV10", "program": "our DFT code", "energy_above_hull_meV_per_atom": 71, "magnetic_order": "none"}, "notes_on_the_results": {"notes": ["Part of Bi 6p lies far down, among the s bands, which pull its lower mark down to −10.9 eV, and can pull its centre too, which comes out at −3.87 eV, so neither is given as a value.", "Part of Al 3p lies far down, among the s bands, which pull its lower mark down to −12.6 eV, and can pull its centre too, which comes out at −6.95 eV, so neither is given as a value."]}, "run_times": {"this_property": ["Our DFT code, r²SCAN+rVV10 single point with density of states, 2 runs (14 atoms, 4×4×4 k-mesh, 648-point k-mesh for the density of states): 35 to 38 s each on 16 vCPUs (AMD EPYC).", "Of these, the runs added for the analysis of the shells (methods run: r²SCAN+rVV10) used 10 vCPU-minutes.", "Of these, the runs added for the analysis of the band edges (methods run: r²SCAN+rVV10) used 9.3 vCPU-minutes.", "A calculation may also rest on runs that weren't added for it."]}}